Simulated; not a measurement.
{"formula": "La5Sn4", "space_group": "Pnma", "property": "magnetic moments under pressure", "method": {"name": "r²SCAN, from cells of slightly less and more volume with the shape and atoms relaxed, at 0 K", "program": "dft", "known_error": "In our tests of r²SCAN on three strongly magnetic metals, the net moment's fall with pressure was within 12% of the measured one in two of them, but three times too small in YFe₂, and in 29 crystals whose d ln m/d ln V was 1 or more, another meta-GGA found no magnetic order in half, and typically differed by a factor of two in the rest."}, "notes": ["The values leave out spin–orbit coupling.", "The remaining notes are on the crystal's structure and ground state.", "r²SCAN can give a metal moments that are too large, or that the real one lacks, and can choose the wrong order."], "caution": "Some of these results are doubtful; see the notes after them.", "values": {"log_moment_slope_with_log_volume": null, "hydrostatic_bulk_modulus_GPa": 48.2}, "structure": {"cell": {"a": 8.573, "b": 16.369, "c": 8.65}, "sites": [["La", "4c", 0.2181, 0.25, 0.003], ["La", "8d", 0.0376, 0.1031, 0.6777], ["La", "8d", 0.1104, 0.6153, 0.8378], ["Sn", "4c", 0.092, 0.25, 0.3861], ["Sn", "4c", 0.3373, 0.25, 0.6348], ["Sn", "8d", 0.2276, 0.045, 0.026]], "relaxed_in": "r²SCAN", "starting_structure": "a calculated one from the Materials Project"}, "ground_state": {"method": "r²SCAN", "program": "dft", "energy_above_hull_meV_per_atom": 0, "magnetic_order": "ferromagnetic", "kind_of_order_is_decided_in_this_method": false}, "notes_on_the_results": {"notes": ["With 2% less and more volume (steps of 0.02 in ln V), and the shape and atoms relaxed, in the same magnetic order, the pressure changes by +1.01 and −0.91 GPa, which is a bulk modulus of 48.2 GPa. Each 1% of volume changes a by 0.35%, b by 0.37% and c by 0.28%.", "The integral of the spin density's size, which is 0.11 μB per atom, changes by −0.11% when squeezed and by +0.92% when stretched. Those make no single slope, as where the spin state changes. The squeezed side alone gives a d ln m/d ln V of 0.05 and the stretched side 0.46, and neither counts as a result.", "The remaining notes are on the crystal's structure and ground state.", "The magnetic order is undecided, since a rougher run with opposed spins, which are slight within the atomic spheres, ended near or below parallel spins and wasn't followed up."]}, "run_times": {"this_property": ["r²SCAN relaxation in a fixed cell, 6 runs (36 atoms, 72 k-points, spin-polarised): from 4.0 min (3 steps) to 12 min (6 steps) on 16 vCPUs, summing to 42 min."]}}